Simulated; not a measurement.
{"formula": "MnSiS4", "space_group": "C2/m", "property": "refractive index and optical absorption", "method": {"name": "r²SCAN+rVV10 by independent particles, moved to HSE06's gap, without excitons, local fields, phonons or spin–orbit coupling", "program": "dft", "known_error": "We have no test on magnets, and in our tests on 54 other crystals with direct gaps over 1.2 eV, it missed the refractive index measured below the gap by 3% on average."}, "notes": ["In a magnet one shift for all transitions is crude, and those within an ion's own shell, which colour many such crystals, are missing. Local fields would lower the index and the absorption most for light polarised perpendicular to its layers. In our tests on four layered semiconductors, that index less the one within the layers was 0.2 to 0.6 too high, so a large birefringence may be half the real one, and a small one many times too small or of the wrong sign.", "The onsets share the error of HSE06's gap. In our tests on 44 magnetic insulators of 3d metals, HSE06 missed the measured gap, mostly an edge of absorption, by 0.7 eV on average, and was usually too wide.", "The remaining notes are on the crystal's structure and ground state.", "Without a U, the gap in r²SCAN+rVV10 of a compound with moments on an open d shell can be several times too narrow.", "r²SCAN+rVV10 can choose the wrong magnetic order, or give one to a crystal that really has none."], "values": {"refractive_index_at_long_wavelengths": 3.15, "electronic_permittivity": 9.92, "refractive_index_at_589_nm": 4.11, "refractive_index_at_589_nm_by_polarisation": {"at 41° from a": 3.25, "along b": 4.35, "at 15° from c": 4.62}, "birefringence_at_long_wavelengths": 0.63, "birefringence_at_589_nm": 1.37, "abbe_number": null, "onset_of_direct_absorption_at_1_per_μm_eV": 1.48, "onset_above_band_gap_eV": 0.47, "onset_of_direct_absorption_at_10_per_μm_eV": 2.05, "direct_absorption_at_589_nm_per_μm": 14, "efficiency_of_an_ideal_solar_cell_0.5_μm_thick_by_direct_absorption_percent": 19.2}, "structure": {"cell": {"a": 12.881, "b": 3.308, "c": 5.762, "beta": 116.46}, "sites": [["Mn", "2a", 0, 0, 0], ["Si", "2d", 0, 0.5, 0.5], ["S", "4i", 0.1133, 0, 0.4501], ["S", "4i", 0.3867, 0, 0.0608]], "relaxed_in": "r²SCAN+rVV10", "starting_structure": "a calculated one from the Alexandria database"}, "ground_state": {"method": "r²SCAN+rVV10", "program": "dft", "energy_above_hull_meV_per_atom": 40, "magnetic_order": "antiferromagnetic"}, "notes_on_the_results": {"notes": ["Every transition is moved up by 0.66 eV, which makes the least direct gap 1.43 eV, as in HSE06. The band gap in HSE06 is 1.01 eV, and without phonons nothing is absorbed between the two.", "The transition across r²SCAN+rVV10's least direct gap is weak: its Kane energy 2|p|²/m is 0.38 eV, as a mean over polarisations. The first transition at that point whose mean Kane energy is 1 eV or more lies 0.83 eV higher.", "Some polarisation reaches 1 per μm at 1.44 eV, and at 1.80 eV all of them do, a spread of 0.37 eV. The first polarisation lies along b and the last nearly perpendicular to the bc plane, 90° apart.", "Up to 8 eV, the mean ε₂, smoothed by 0.1 eV, has peaks of 11 at 2.5 eV, 9.2 at 3.9 eV and 8.6 at 7.4 eV.", "Light of 589 nm lies above the direct gap, so the index there is the real part of a complex one, which we haven't tested and which can change fast with the wavelength. The mean index doesn't rise from 656 nm to 486, where it is 3.83 and 3.44, so it has no Abbe number.", "Sunlight (AM1.5G) offers 47.9 mA/cm² above the band gap of 1.01 eV, of which a film 500 nm thick on a mirror, with no reflection at its front, absorbs 29.7 by direct transitions. With only the radiative loss of a perfect absorber with that gap, a film's efficiency would be 19.2%. With so indirect a gap a real film also absorbs with a phonon's help, as silicon does, and could be far more efficient."]}, "run_times": {"this_property": ["HSE06 single point with band energies (12 atoms, 40 k-points, bands at 5 k-points, spin-polarised): 44 s on 16 vCPUs (AMD EPYC).", "PBEsol+U single point, 6 runs (12 atoms, 24 k-points, spin-polarised): 9 to 12 s each on 4 vCPUs (AMD EPYC), summing to 62 s.", "PBEsol+U search for the lowest filling of the orbitals (12 atoms, 24 k-points, spin-polarised, light settings): 7 s on 4 vCPUs (AMD EPYC).", "HSE06 single point with band energies (12 atoms, 40 k-points, bands at 5 k-points, spin-polarised): 3.3 min on 16 vCPUs (AMD EPYC).", "r²SCAN+rVV10 single point with independent-particle optics, 2 runs (12 atoms, 216 k-points, spin-polarised): 34 s (1 k-point for the optics, 27 empty bands) and 4.3 min (54 empty bands, k·p interpolation between the k-points) on 16 vCPUs (AMD EPYC).", "Together these used 2.5 vCPU-hours."]}}